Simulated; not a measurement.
{"formula": "BaZnCo2F8", "space_group": "P-1", "property": "band gap and magnetic moments under pressure", "method": {"name": "r²SCAN+U (U = 2.3 eV on Co), from cells of slightly less and more volume with the shape and atoms relaxed, at 0 K", "program": "dft", "known_error": "In our tests of r²SCAN on nine mostly stiff crystals without moments, the gap's dE/d ln V was on average 1.0 eV from the measured one and its dE/dP 7 meV per GPa, though a soft crystal's error per GPa can be many times that, and those tests say nothing of a magnet's slopes."}, "notes": ["The remaining notes are on the crystal's structure and ground state.", "In our tests on five chlorides and bromides, the gap in r²SCAN with a U was up to 1.5 eV too narrow. We have tested no fluoride, whose gap may be several eV too narrow.", "r²SCAN+U can choose the wrong magnetic order, or give one to a crystal that really has none."], "caution": "Some of these results are doubtful; see the notes after them.", "values": {"gap_slope_with_pressure_meV_per_GPa": 16.4, "gap_slope_with_log_volume_eV": -0.77, "least_direct_gap_slope_with_log_volume_eV": -0.77, "log_moment_slope_with_log_volume": 0.02, "hydrostatic_bulk_modulus_GPa": 47.1}, "structure": {"cell": {"a": 4.456, "b": 4.973, "c": 7.77, "alpha": 94.18, "beta": 92.9, "gamma": 93.1}, "sites": [["Ba", "1a", 0, 0, 0], ["Zn", "1b", 0, 0, 0.5], ["Co", "2i", 0.48, 0.5321, 0.6933], ["F", "2i", 0.1342, 0.2361, 0.3175], ["F", "2i", 0.1784, 0.2363, 0.7163], ["F", "2i", 0.3435, 0.7302, 0.4861], ["F", "2i", 0.4532, 0.7283, 0.9169]], "relaxed_in": "r²SCAN+U (U = 2.3 eV on Co)", "starting_structure": "a calculated one from the Alexandria database"}, "ground_state": {"method": "r²SCAN+U", "program": "dft", "energy_above_hull_meV_per_atom": 105, "band_gap_eV": 3.73, "magnetic_order": "antiferromagnetic"}, "notes_on_the_results": {"notes": ["With 2% less and more volume (steps of 0.02 in ln V), and the shape and atoms relaxed, in the same magnetic order, the pressure changes by +0.98 and −0.90 GPa, which is a bulk modulus of 47.1 GPa. Each 1% of volume changes a by 0.48%, b by 0.33% and c by 0.22%, and the angles too.", "The r²SCAN+U gap changes by +15 meV when squeezed and by −16 meV when stretched, so dE/d ln V is −0.77 eV and dE/dP is 16.4 meV per GPa.", "The gap stays direct, so the least direct gap has nearly the same slope.", "The integral of the spin density's size, which is 0.50 μB per atom, changes by −0.05% when squeezed and by +0.04% when stretched, so d ln m/d ln V is 0.02.", "A slope of under 1 eV in the volume is within the method's error, so even its sign is unsure."]}, "run_times": {"this_property": ["r²SCAN+U relaxation in a fixed cell, 9 runs (24 atoms, 128 k-points, spin-polarised): from 43 s (2 steps) to 2.0 min (5 steps) on 16 vCPUs, summing to 12 min.", "r²SCAN+U single point with band energies, 3 runs (24 atoms, 128 k-points, bands at 73 k-points, spin-polarised): 54 to 64 s each on 16 vCPUs (AMD EPYC), summing to 2.9 min.", "Together these used 4.0 vCPU-hours."]}}